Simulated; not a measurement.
{"material": "amorphous Sc₀.₉Si₀.₁O₀.₉₄N₀.₄ on GaN", "family": "amorphous insulators on GaN and silicon carbide", "design": {"channel": "GaN", "host": "Sc", "guest": "Si", "share": 0.1, "nitrogen": 0.3}, "what": "one cell of amorphous Sc₀.₉Si₀.₁O₀.₉₄N₀.₄", "formula": "Sc44N20O46Si5", "method": "Quenched from the melt with the learned potential PET-MAD, which also gave the vibrations, and relaxed with its cell in r²SCAN (our DFT code). The gap with vibrations is from one snapshot, so its difference from the gap at rest is noisy. A gap is at Γ. It passes over one filled level for every 20 anions, and up to as many empty ones that are spread over fewer than ten atoms. The optical permittivity is from r²SCAN in VASP.", "check_against_measurements": {"summary": "Barriers for holes were compared with 18 photoemission values from three groups, mostly of simple oxides on GaN. A change of insulator within one group's values was 0.63 eV off, against 1.03 eV for predicting no change, but among the metal oxides alone it was hardly better than predicting no change. Barriers for electrons failed the same check (1.6 eV off, no better than no change), and oxynitrides, the interface's own dipole and the other properties are unchecked.", "properties": {"barrier for holes": {"bar": "missed, with an error in a change of 0.63 eV, where 0.5 was allowed and predicting no change gives 1.03", "least_change_taken_as_resolved": "0.65 eV"}}, "failed": {"barrier for electrons": "an error in a change of 1.63 eV, against a bar of 0.50 and 1.60 for predicting no change"}}, "known_limit": "Against 12 measured cases on GaN and SiC, ten of this method's conduction edges were within about 0.8 eV, as often high as low. MgO's was about 3 eV too low, and that of an oxide of Al and Ti 1.5 eV too high. So a change in the barrier for electrons between insulators was no better than predicting none.", "caveats": ["By our own rule, a cell is partly crystallised if its cations' strongest Bragg peak is over half a perfect crystal's. Glassy ones have 0.15 to 0.4 of it, and some lie between.", "The hybrid's gaps of these glasses can miss those of real films by about 2 eV either way. Silica's is 9.9 eV against a measured 8.9 (Afanas'ev and Stesmans, 2000), and MgO's barriers on GaN are 2.3 eV for holes and 0.1 for electrons, against a measured 1.2 and 2.8 (Supardan and colleagues, 2019)."], "quench_ps": 14.1, "partly_crystallised": false, "gap_ev": {"r2scan": 3.053, "hse06": 3.966, "dielectric_dependent_pbe0": 4.408, "dielectric_dependent_pbe0_with_vibrations": 4.027}, "cations": {"Sc": {"anions_around": 5.568, "median_bond_angstrom": 2.133}, "Si": {"anions_around": 4.0, "median_bond_angstrom": 1.67}}, "largest_force_left_ev_angstrom": 0.051, "structure_from_learned_potential": {"lattice_angstrom": [[11.44, 0.0, 0.0], [0.0, 11.44, 0.0], [0.0, 0.0, 11.44]], "sites_fractional": [["N", 0.319, 0.876, 0.9801], ["O", 0.295, 0.3255, 0.5765], ["Si", 0.6436, 0.8654, 0.8706], ["N", 0.3176, 0.6916, 0.5744], ["Sc", 0.4525, 0.7345, 0.9883], ["Sc", 0.1113, 0.9127, 0.3857], ["Sc", 0.6307, 0.7551, 0.4088], ["Sc", 0.7007, 0.6108, 0.748], ["N", 0.4944, 0.0129, 0.1698], ["Si", 0.7053, 0.1176, 0.6053], ["O", 0.9873, 0.9116, 0.7905], ["Sc", 0.9792, 0.5747, 0.0635], ["Sc", 0.049, 0.3886, 0.3382], ["O", 0.5078, 0.6178, 0.4061], ["Sc", 0.6433, 0.1512, 0.8952], ["Sc", 0.8399, 0.7784, 0.2634], ["Sc", 0.9512, 0.5579, 0.7873], ["O", 0.3871, 0.4502, 0.2262], ["O", 0.2134, 0.0372, 0.8372], ["Sc", 0.6605, 0.96, 0.1148], ["O", 0.7207, 0.3121, 0.8921], ["Sc", 0.4414, 0.6902, 0.7091], ["O", 0.8108, 0.4995, 0.0944], ["Sc", 0.6565, 0.3944, 0.0284], ["O", 0.2646, 0.5916, 0.3493], ["O", 0.1217, 0.2213, 0.0827], ["Sc", 0.2636, 0.3405, 0.149], ["Si", 0.4606, 0.1388, 0.0955], ["O", 0.6318, 0.2383, 0.5748], ["O", 0.2696, 0.8984, 0.4798], ["N", 0.6245, 0.8161, 0.0106], ["O", 0.3771, 0.8764, 0.702], ["O", 0.0709, 0.5167, 0.2075], ["Sc", 0.142, 0.3712, 0.645], ["O", 0.8215, 0.6442, 0.8866], ["O", 0.1582, 0.8206, 0.6794], ["N", 0.3757, 0.6155, 0.8608], ["O", 0.8176, 0.469, 0.7136], ["O", 0.5921, 0.7627, 0.7831], ["Sc", 0.5176, 0.3086, 0.2854], ["Sc", 0.0871, 0.6424, 0.3425], ["Sc", 0.2027, 0.5561, 0.8899], ["Si", 0.4906, 0.5133, 0.859], ["Sc", 0.0368, 0.1187, 0.2395], ["N", 0.9414, 0.6756, 0.6538], ["O", 0.069, 0.7584, 0.4725], ["O", 0.7543, 0.0602, 0.9964], ["N", 0.408, 0.7048, 0.1591], ["Sc", 0.2021, 0.0652, 0.017], ["O", 0.4912, 0.8551, 0.3899], ["Sc", 0.8801, 0.0403, 0.8637], ["Sc", 0.7721, 0.5167, 0.2661], ["Sc", 0.1312, 0.6348, 0.5945], ["O", 0.0016, 0.4583, 0.932], ["N", 0.1082, 0.4865, 0.4846], ["O", 0.2308, 0.4789, 0.0429], ["O", 0.0451, 0.9593, 0.9934], ["O", 0.6577, 0.0064, 0.5255], ["Sc", 0.2602, 0.6068, 0.1711], ["Sc", 0.3512, 0.2575, 0.8416], ["O", 0.5665, 0.9855, 0.8576], ["Sc", 0.7642, 0.2727, 0.4108], ["O", 0.6239, 0.4253, 0.2121], ["Sc", 0.5532, 0.0211, 0.3606], ["O", 0.4236, 0.1265, 0.4276], ["O", 0.1943, 0.3299, 0.8222], ["N", 0.2055, 0.3084, 0.3153], ["O", 0.4778, 0.3761, 0.4458], ["Sc", 0.9217, 0.7887, 0.9149], ["O", 0.8209, 0.1421, 0.5163], ["N", 0.5883, 0.5578, 0.9683], ["N", 0.2037, 0.0162, 0.1987], ["Sc", 0.447, 0.2301, 0.5671], ["Sc", 0.0536, 0.8616, 0.1373], ["O", 0.7054, 0.9243, 0.2874], ["O", 0.8098, 0.7996, 0.4505], ["Sc", 0.3873, 0.0007, 0.8364], ["O", 0.4604, 0.3785, 0.8916], ["N", 0.0811, 0.6923, 0.9286], ["O", 0.9759, 0.9794, 0.5194], ["O", 0.6414, 0.189, 0.3248], ["Sc", 0.3352, 0.8851, 0.1594], ["Sc", 0.998, 0.1604, 0.507], ["Sc", 0.3565, 0.7349, 0.4005], ["Sc", 0.8248, 0.9736, 0.4204], ["Sc", 0.517, 0.5796, 0.2272], ["Sc", 0.9844, 0.8454, 0.6304], ["N", 0.6853, 0.6703, 0.2437], ["N", 0.175, 0.7719, 0.2413], ["N", 0.3714, 0.1391, 0.9776], ["Sc", 0.723, 0.6623, 0.0441], ["Sc", 0.837, 0.2916, 0.7592], ["O", 0.7805, 0.8829, 0.8407], ["N", 0.7559, 0.1223, 0.7433], ["Sc", 0.066, 0.3015, 0.9361], ["N", 0.542, 0.5286, 0.7135], ["N", 0.9358, 0.2462, 0.3426], ["O", 0.9989, 0.2739, 0.6371], ["O", 0.433, 0.1566, 0.7285], ["N", 0.9593, 0.9461, 0.2737], ["Sc", 0.5848, 0.4986, 0.528], ["Sc", 0.8498, 0.6232, 0.5138], ["O", 0.9049, 0.6171, 0.3385], ["O", 0.3894, 0.2181, 0.1967], ["O", 0.9462, 0.2042, 0.8685], ["Sc", 0.2956, 0.4295, 0.419], ["O", 0.1254, 0.0965, 0.4015], ["O", 0.6816, 0.6474, 0.5639], ["Sc", 0.157, 0.8704, 0.8603], ["Sc", 0.2796, 0.1333, 0.3264], ["Si", 0.2815, 0.8343, 0.6063], ["O", 0.1243, 0.5268, 0.7309], ["O", 0.5753, 0.2228, 0.0641], ["O", 0.7421, 0.4507, 0.4375], ["N", 0.8999, 0.7481, 0.097]]}, "structure_after_r2scan": {"lattice_angstrom": [[11.524, 0.009, -0.131], [0.009, 11.427, -0.085], [-0.131, -0.085, 11.354]], "sites_fractional": [["N", 0.3194, 0.8779, 0.981], ["O", 0.2968, 0.3232, 0.5745], ["Si", 0.6427, 0.8652, 0.8732], ["N", 0.315, 0.6936, 0.5727], ["Sc", 0.452, 0.7392, 0.9856], ["Sc", 0.1128, 0.9182, 0.391], ["Sc", 0.631, 0.7605, 0.4132], ["Sc", 0.6959, 0.6039, 0.7578], ["N", 0.4935, 0.0115, 0.1688], ["Si", 0.7061, 0.1175, 0.6023], ["O", 0.9838, 0.9045, 0.7882], ["Sc", 0.9762, 0.5701, 0.0582], ["Sc", 0.0492, 0.3917, 0.3341], ["O", 0.5084, 0.6226, 0.408], ["Sc", 0.6464, 0.1489, 0.893], ["Sc", 0.8403, 0.7757, 0.2676], ["Sc", 0.9527, 0.5582, 0.7841], ["O", 0.3867, 0.4506, 0.2239], ["O", 0.2098, 0.0325, 0.8367], ["Sc", 0.6611, 0.9667, 0.1149], ["O", 0.7207, 0.3108, 0.8913], ["Sc", 0.4404, 0.6886, 0.7059], ["O", 0.8084, 0.4989, 0.0926], ["Sc", 0.6493, 0.3961, 0.0218], ["O", 0.2663, 0.592, 0.3478], ["O", 0.117, 0.2176, 0.081], ["Sc", 0.2658, 0.3327, 0.145], ["Si", 0.459, 0.1379, 0.097], ["O", 0.633, 0.2382, 0.5741], ["O", 0.2712, 0.9031, 0.4845], ["N", 0.6272, 0.8183, 0.0144], ["O", 0.3752, 0.8746, 0.7084], ["O", 0.0699, 0.5202, 0.2038], ["Sc", 0.1459, 0.3717, 0.6427], ["O", 0.8254, 0.6442, 0.8868], ["O", 0.1567, 0.8216, 0.6783], ["N", 0.3749, 0.6142, 0.8589], ["O", 0.8132, 0.4714, 0.7102], ["O", 0.5865, 0.762, 0.7867], ["Sc", 0.5184, 0.315, 0.286], ["Sc", 0.0902, 0.6452, 0.3395], ["Sc", 0.2037, 0.5526, 0.8877], ["Si", 0.4899, 0.5142, 0.8562], ["Sc", 0.0372, 0.1232, 0.2413], ["N", 0.9497, 0.6691, 0.6459], ["O", 0.0715, 0.7622, 0.4697], ["O", 0.759, 0.0593, 0.9944], ["N", 0.4074, 0.7018, 0.1538], ["Sc", 0.1977, 0.0631, 0.0187], ["O", 0.4894, 0.8567, 0.3835], ["Sc", 0.8797, 0.0369, 0.8605], ["Sc", 0.7721, 0.5152, 0.2646], ["Sc", 0.1312, 0.6348, 0.5935], ["O", 0.9929, 0.4494, 0.9244], ["N", 0.1153, 0.4853, 0.4812], ["O", 0.2263, 0.4707, 0.0402], ["O", 0.0463, 0.9503, 0.9934], ["O", 0.6594, 0.0051, 0.5215], ["Sc", 0.2617, 0.601, 0.1689], ["Sc", 0.3547, 0.2628, 0.8477], ["O", 0.564, 0.9853, 0.8635], ["Sc", 0.7654, 0.2732, 0.4103], ["O", 0.6208, 0.4285, 0.2061], ["Sc", 0.5524, 0.0236, 0.36], ["O", 0.4251, 0.1248, 0.4333], ["O", 0.1986, 0.3327, 0.8217], ["N", 0.2044, 0.3089, 0.31], ["O", 0.4769, 0.3783, 0.4476], ["Sc", 0.9235, 0.7891, 0.9176], ["O", 0.821, 0.1425, 0.516], ["N", 0.5979, 0.5616, 0.9542], ["N", 0.2036, 0.0179, 0.2028], ["Sc", 0.4493, 0.2325, 0.5714], ["Sc", 0.0538, 0.862, 0.1429], ["O", 0.7065, 0.9243, 0.287], ["O", 0.8132, 0.8007, 0.4566], ["Sc", 0.3831, 0.0027, 0.8393], ["O", 0.467, 0.3824, 0.9037], ["N", 0.0788, 0.6855, 0.9241], ["O", 0.9793, 0.9823, 0.5206], ["O", 0.6403, 0.1915, 0.3229], ["Sc", 0.3363, 0.8848, 0.1623], ["Sc", 0.9972, 0.1631, 0.5097], ["Sc", 0.3537, 0.7389, 0.3996], ["Sc", 0.828, 0.9747, 0.4191], ["Sc", 0.5174, 0.583, 0.2306], ["Sc", 0.9805, 0.8415, 0.6235], ["N", 0.6864, 0.6703, 0.247], ["N", 0.181, 0.7741, 0.2448], ["N", 0.3605, 0.1455, 0.9838], ["Sc", 0.7247, 0.6635, 0.0431], ["Sc", 0.8371, 0.2931, 0.7624], ["O", 0.7776, 0.8799, 0.8406], ["N", 0.7571, 0.1206, 0.742], ["Sc", 0.069, 0.2988, 0.9313], ["N", 0.5357, 0.5231, 0.7101], ["N", 0.9361, 0.2487, 0.3444], ["O", 0.9991, 0.2806, 0.6386], ["O", 0.436, 0.1602, 0.7364], ["N", 0.9589, 0.9492, 0.2755], ["Sc", 0.5854, 0.5011, 0.5275], ["Sc", 0.8439, 0.6179, 0.5154], ["O", 0.9059, 0.6125, 0.3427], ["O", 0.3941, 0.2166, 0.203], ["O", 0.9481, 0.1995, 0.8651], ["Sc", 0.295, 0.4304, 0.4187], ["O", 0.126, 0.103, 0.4069], ["O", 0.6799, 0.6503, 0.5708], ["Sc", 0.1553, 0.866, 0.8602], ["Sc", 0.2789, 0.1364, 0.3331], ["Si", 0.2792, 0.8355, 0.6087], ["O", 0.1249, 0.5261, 0.7285], ["O", 0.5744, 0.2142, 0.0587], ["O", 0.739, 0.4511, 0.4363], ["N", 0.9041, 0.7452, 0.1016]]}, "run_times": ["r²SCAN and HSE06 on the channel's crystal in our DFT code (4 atoms): 11 s on 16 vCPUs (Intel Xeon).", "melt, quench and vibrations of the glass with PET-MAD, 6 runs (115 atoms): 1,202 to 2,734 s each on 4 vCPUs (AMD EPYC, Intel Xeon).", "r²SCAN relaxation of the glass in our DFT code, 6 runs (115 atoms): 182 to 489 s each on 16 vCPUs (AMD EPYC, Intel Xeon).", "levels of the glass in our DFT code, once with HSE06 and twice with dielectric-dependent PBE0, 6 runs (115 atoms): 258 to 434 s each on 16 vCPUs (AMD EPYC, Intel Xeon).", "melt and quench of the insulator on the channel with PET-MAD, 10 runs (293 atoms): 657 to 1,912 s each on 16 vCPUs (AMD EPYC, Intel Xeon).", "r²SCAN relaxation of the stack in our DFT code, 10 runs (383 atoms): 375 to 748 s each on 16 vCPUs (AMD EPYC, Intel Xeon)."]}